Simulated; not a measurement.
{"material": "amorphous Fe₆₇Zr₂₀B₁₃", "nominal_atomic_percent": {"B": 13.0, "Fe": 67.0, "Zr": 20.0}, "how_its_cells_were_made": "The learned potential PET-OMat-S 1.0 cooled 4 melts of about 100 atoms (starting temperature 2900 to 3500 K) at 80 to 97 K/ps, with its pressure corrected to DFT's, to 45% of their starting temperature, and then to 300 K in a few ps. VASP, in r²SCAN at one k-point, with collinear spin from a ferromagnetic start, then relaxed each glass's atoms and volume at 0 K. So fast a quench leaves more disorder than a real glass has, and the composition may really crystallise or unmix.", "cell": "Number 3 of 4. One cell's values scatter about the glass's.", "atoms_in_the_cell": {"B": 12, "Fe": 66, "Zr": 20}, "structure": {"method": "A learned potential's quench, relaxed in r²SCAN by VASP.", "cubic_cell_side_angstrom": 10.923, "positions_angstrom": {"B": [[1.49, 7.3, 1.38], [4.52, 4.22, 0.45], [9.52, 7.21, 3.52], [4.6, 10.12, 3.17], [8.0, 6.63, 6.26], [7.53, 7.41, 0.44], [9.01, 9.64, 7.97], [1.85, 8.18, 10.79], [4.23, 8.33, 3.29], [8.58, 2.58, 10.66], [3.71, 2.24, 5.67], [8.66, 4.23, 2.72]], "Fe": [[7.6, 7.52, 4.28], [10.28, 3.5, 3.93], [1.23, 2.01, 9.84], [2.31, 0.21, 8.56], [8.33, 4.42, 0.56], [7.14, 3.01, 6.91], [0.43, 4.39, 6.26], [2.79, 0.86, 0.25], [10.84, 2.97, 8.11], [8.05, 8.88, 6.22], [2.71, 0.49, 6.01], [4.73, 3.79, 7.41], [4.32, 6.24, 7.4], [4.76, 10.79, 1.13], [0.36, 8.11, 3.06], [5.59, 2.65, 4.98], [10.83, 8.25, 0.6], [4.54, 5.18, 9.52], [6.2, 7.61, 6.73], [8.81, 3.7, 8.88], [1.27, 9.57, 6.6], [10.35, 5.65, 8.42], [2.85, 7.31, 9.09], [5.8, 9.1, 4.73], [8.9, 2.36, 1.87], [2.43, 2.5, 7.31], [3.61, 2.58, 9.56], [8.91, 5.47, 4.36], [2.57, 6.61, 3.06], [0.55, 5.82, 4.36], [3.91, 4.53, 2.5], [6.18, 5.75, 0.45], [2.34, 3.75, 0.59], [4.86, 0.37, 5.04], [6.74, 9.8, 7.87], [9.42, 2.32, 6.22], [1.68, 4.06, 3.06], [10.53, 10.29, 1.91], [10.71, 0.09, 8.59], [3.38, 9.55, 10.15], [8.3, 10.87, 2.34], [0.55, 1.14, 6.63], [8.93, 8.24, 1.86], [0.9, 10.46, 4.29], [9.93, 1.03, 4.07], [6.11, 0.78, 2.89], [9.29, 9.41, 4.02], [0.87, 10.37, 10.65], [9.9, 10.41, 6.23], [4.29, 7.21, 5.12], [3.21, 9.65, 4.59], [9.05, 6.55, 10.37], [7.99, 2.97, 4.39], [9.99, 1.16, 10.75], [5.59, 10.9, 9.87], [0.92, 6.23, 10.43], [1.35, 2.37, 4.79], [7.79, 6.15, 2.24], [8.97, 4.7, 6.56], [1.83, 6.73, 6.92], [7.18, 1.09, 0.56], [4.66, 2.17, 0.82], [1.89, 7.86, 4.9], [5.29, 6.49, 2.99], [8.46, 7.65, 8.23], [10.65, 3.87, 10.54]], "Zr": [[6.28, 8.82, 1.9], [3.66, 6.64, 0.66], [5.79, 8.02, 9.63], [8.25, 1.08, 8.53], [7.01, 5.52, 8.33], [6.33, 3.57, 2.29], [3.09, 4.67, 5.31], [7.49, 0.45, 5.34], [10.26, 7.49, 5.91], [10.58, 5.6, 1.83], [5.04, 1.18, 7.54], [6.28, 5.21, 5.2], [2.42, 9.51, 1.95], [0.21, 8.38, 8.84], [8.54, 9.6, 10.46], [3.48, 1.62, 3.18], [6.26, 3.08, 9.9], [3.89, 9.08, 7.21], [2.05, 4.68, 8.68], [0.66, 1.84, 1.88]]}}, "density": {"method": "The volume that VASP's r²SCAN gave after the learned potential's quench.", "known_error": "Against 31 measured amorphous metals it was 3% high on average, and its root-mean-square error in a change was 9%.", "g_per_cm3": 7.19}}